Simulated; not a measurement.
{"formula": "SrCo3Pd4O12", "space_group": "Im-3", "property": "electric field gradients and quadrupole couplings", "method": {"name": "r²SCAN+U (U = 2.3 eV on Co)", "program": "dft", "known_error": "In our tests on 74 crystals, none a known magnet or with a U, 83 quadrupole couplings lay typically 10% from the measured ones, but small ones can be far off, and in four salts with nearly degenerate d orbitals Fe's Mössbauer splittings were mostly 1.6 to 3 times too large."}, "notes": ["The gradients are for atoms at rest. Vzz is the tensor's principal value of largest size. A coupling is the size of eQVzz/h, for the isotope's tabulated quadrupole moment Q (Stone, IAEA, INDC(NDS)-0833, 2021).", "The gradients are those of the magnetic state, whose order, uneven filling of the orbitals or slight distortion can give a site a gradient or an asymmetry that the structure's symmetry forbids. Where it makes a site's atoms differ, the largest is given. An NQR line leaves out the hyperfine field of that order, which would split it.", "The remaining notes are on the crystal's structure and ground state.", "r²SCAN+U can choose the wrong magnetic order, or give one to a crystal that really has none."], "caution": "Some of these results are doubtful; see the notes after them.", "values": {"sites": {"Sr": {"Vzz_1e21_V_per_m2": 0.0}, "Co": {"Vzz_1e21_V_per_m2": -6.52, "asymmetry": 0.2, "Vzz_axis": "along ⟨100⟩", "isotope": "59Co", "quadrupole_coupling_size_MHz": 66.2, "highest_NQR_line_MHz": 14.1}, "Pd": {"Vzz_1e21_V_per_m2": null}, "O": {"Vzz_1e21_V_per_m2": -14.4, "asymmetry": 0.62, "isotope": "17O", "quadrupole_coupling_size_MHz": 8.94, "highest_NQR_line_MHz": 2.52}}}, "structure": {"cell": {"a": 7.535}, "sites": [["Sr", "2a", 0, 0, 0], ["Co", "6b", 0, 0.5, 0.5], ["Pd", "8c", 0.25, 0.25, 0.25], ["O", "24g", 0, 0.1725, 0.3174]], "relaxed_in": "r²SCAN+U (U = 2.3 eV on Co)", "starting_structure": "a calculated one from the Open Quantum Materials Database"}, "ground_state": {"method": "r²SCAN+U", "program": "dft", "energy_above_hull_meV_per_atom": 77, "magnetic_order": "antiferromagnetic"}, "notes_on_the_results": {"notes": ["In 10²¹ V/m², Vzz comes out as −3.04 (asymmetry 0.00) at Pd. That isn't given as a value, since it's what is left of large parts that cancel, on which our codes have disagreed.", "By Löwdin's projections, Co's d orbitals hold 7.17 electrons, and dxy + dx²−y² − (dxz + dyz)/2 − dz² is −0.79, with z along the axis of Vzz. These counts move charge from anions to cations, so they compare only between sites with like neighbours, and to about 0.03 electron. A positive imbalance makes Vzz more positive, but uneven p orbitals, which aren't counted, often outweigh it.", "At O, a coarser mesh of k-points may change the gradient by up to a quarter, or by 0.04 × 10²¹ V/m² where it is small.", "The remaining notes are on the crystal's structure and ground state.", "The electrons with a U may settle in several states, and this is the lowest that a search found in this cell.", "The crystal comes out as a metal with its U, which suits insulators: a U favours moments, and an order of charges or orbitals that would open a gap can be missed."]}, "run_times": {"this_property": ["r²SCAN+U single point with electric field gradients, 2 runs (40 atoms, spin-polarised): 28 s (128 k-points) and 97 s (250 k-points) on 16 vCPUs.", "r²SCAN+U single point (40 atoms, 256 k-points, spin-polarised): 78 s on 16 vCPUs (Intel Xeon).", "Together these used 54 vCPU-minutes."]}}